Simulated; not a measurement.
{"formula": "HfPdGa5", "space_group": "P4/mmm", "property": "relaxed structure and formation energy", "method": {"name": "r²SCAN", "program": "dft", "known_error": "On alloys and other crystals with few anions or none in our tests, it missed measured formation enthalpies by 0.05 eV per atom and volumes by 1.5% on average. Its competing phases and elements may have used any of our builds. Put on one zero, their energies agreed within 0.13 meV per atom in nine of ten, but about one magnetic run in fifty ended in another state."}, "notes": ["A learned potential took the relaxation's first steps, and DFT finished it. No distortion of lower symmetry was looked for, except any that an order of spins or orbitals brings, so the crystal may be unstable against one.", "The values with spin–orbit coupling rest on a further run, with no atom moved. All the others leave it out.", "The hull is built from a list of measured and predicted phases of these elements, in the same method. Most of those were relaxed by a learned potential and then loosely by DFT, which in a few left the potential's cell as it was.", "In our tests the cohesive energies of 22 transition metals missed by 0.4 eV per atom on average, and a compound carries its elements' errors in proportion.", "The states at the Fermi level are averaged over about 0.1 eV.", "A label such as Ga1 counts that element's sites, in the structure's order.", "The formation energy is relative to hcp Hf, fcc Pd (ferromagnetic in r²SCAN, unlike the real metal; the moments lower that metal by about 10 meV per Pd atom) and α-Ga.", "Our list of phases has no other structure of this formula, so none was compared."], "structure": {"cell": {"a": 4.278, "c": 6.549}, "sites": [["Hf", "1a", 0, 0, 0], ["Pd", "1b", 0, 0, 0.5], ["Ga", "1c", 0.5, 0.5, 0], ["Ga", "4i", 0, 0.5, 0.2868]], "relaxed_in": "r²SCAN", "before_relaxation": {"source": "a calculated one from the Alexandria database", "space_group": "P4/mmm", "cell": {"a": 4.312, "c": 6.64}, "sites": [["Hf", "1a", 0, 0, 0], ["Pd", "1b", 0, 0, 0.5], ["Ga", "1c", 0.5, 0.5, 0], ["Ga", "4i", 0, 0.5, 0.2866]]}}, "values": {"formation_energy_eV_per_atom": -0.378, "energy_above_hull_meV_per_atom": 54, "cohesive_energy_eV_per_atom": 3.9, "band_gap_eV": 0.0, "states_at_fermi_level_per_eV_per_atom": 0.31, "unenhanced_sommerfeld_coefficient_mJ_per_K2_per_mol_of_atoms": 0.73, "density_g_per_cm3": 8.78, "volume_Å3_per_atom": 17.13, "magnetic_order": "none", "formation_energy_with_spin_orbit_eV_per_atom": -0.375, "band_gap_with_spin_orbit_eV": 0.0, "states_at_fermi_level_with_spin_orbit_per_eV_per_atom": 0.31, "dimensions_of_bonding": 3, "is_polar": false, "nearest_neighbours_Å": {"Pd–Ga": 2.55, "Ga–Ga": 2.79, "Hf–Ga": 2.85}, "neighbours": {"Hf": "12 Ga (8 at 2.85 and 4 at 3.03 Å) and 2 Pd at 3.27 Å", "Pd": "8 Ga at 2.55 Å and 2 Hf at 3.27 Å", "Ga1": "8 Ga at 2.85 Å and 4 Hf at 3.03 Å [cuboctahedron]", "Ga2": "2 Pd at 2.55 Å, 7 Ga (1 at 2.79, 2 at 2.85 and 4 at 3.03 Å) and 2 Hf at 2.85 Å"}, "lowest_mixture_of_other_formulas": [{"formula": "HfGa3", "space_group": "I4/mmm", "share_of_atoms": 0.571, "formation_energy_eV_per_atom": -0.412, "structure_is_from": "the Materials Project"}, {"formula": "Pd3Ga7", "space_group": "Im-3m", "share_of_atoms": 0.286, "formation_energy_eV_per_atom": -0.418, "structure_is_from": "the Materials Project"}, {"formula": "Pd2Ga3", "space_group": "P-3m1", "share_of_atoms": 0.143, "formation_energy_eV_per_atom": -0.538, "structure_is_by_analogy": true}], "energy_above_that_mixture_meV_per_atom": 54}, "notes_on_the_results": {"notes": ["No lower state came from starting with parallel or opposed spins."]}, "run_times": {"relaxation_and_ground_state": ["The learned potential PET-MAD, first guess at the structure, which DFT may not use (7 atoms): 13 s on 4 vCPUs (AMD EPYC).", "r²SCAN single point, 9 runs: from 6 s (7 atoms, 256 k-points, spin-polarised, light settings) to 33 s (14 atoms, 128 k-points, spin-polarised, light settings) on 4 vCPUs, summing to 1.9 min.", "r²SCAN relaxation (7 atoms, 288 k-points, 5 steps): 13 s on 4 vCPUs (Intel Xeon).", "r²SCAN relaxation (7 atoms, 720 k-points, 5 steps): 8 s on 16 vCPUs (AMD EPYC).", "r²SCAN single point with band energies (7 atoms, 384 k-points, bands at 186 k-points): 14 s on 4 vCPUs (Intel Xeon).", "r²SCAN single point with density of states (7 atoms, 245 k-points, 1,960-point k-mesh for the density of states): 11 s on 4 vCPUs (Intel Xeon).", "r²SCAN+SOC single point with density of states (7 atoms, 245 k-points, 1,960-point k-mesh for the density of states): 20 s on 16 vCPUs (AMD EPYC).", "Together these used 19 vCPU-minutes."]}}